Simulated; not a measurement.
{"material": "amorphous Mg₀.₈Al₀.₂O₁.₁ on GaN", "family": "amorphous insulators on GaN and silicon carbide", "design": {"channel": "GaN", "host": "Mg", "guest": "Al", "share": 0.2, "nitrogen": 0}, "what": "one cell of amorphous Mg₀.₈Al₀.₂O₁.₁", "formula": "Al12Mg48O66", "method": "Quenched from the melt with the learned potential PET-MAD, which also gave the vibrations, and relaxed with its cell in r²SCAN (our DFT code). The gap with vibrations is from one snapshot, so its difference from the gap at rest is noisy. A gap is at Γ. It passes over one filled level for every 20 anions, and up to as many empty ones that are spread over fewer than ten atoms. The optical permittivity is from r²SCAN in VASP.", "check_against_measurements": {"summary": "Barriers for holes were compared with 18 photoemission values from three groups, mostly of simple oxides on GaN. A change of insulator within one group's values was 0.63 eV off, against 1.03 eV for predicting no change, but among the metal oxides alone it was hardly better than predicting no change. Barriers for electrons failed the same check (1.6 eV off, no better than no change), and oxynitrides, the interface's own dipole and the other properties are unchecked.", "properties": {"barrier for holes": {"bar": "missed, with an error in a change of 0.63 eV, where 0.5 was allowed and predicting no change gives 1.03", "least_change_taken_as_resolved": "0.65 eV"}}, "failed": {"barrier for electrons": "an error in a change of 1.63 eV, against a bar of 0.50 and 1.60 for predicting no change"}}, "caveats": ["The hybrid's gaps of these glasses can miss those of real films by about 2 eV either way. Silica's is 9.9 eV against a measured 8.9 (Afanas'ev and Stesmans, 2000), and MgO's barriers on GaN are 2.3 eV for holes and 0.1 for electrons, against a measured 1.2 and 2.8 (Supardan and colleagues, 2019)."], "caution": "Some of these results are doubtful; see the notes after them.", "quench_ps": 14.1, "partly_crystallised": false, "density_g_cm3": 2.918, "optical_permittivity_zz": 2.826, "gap_ev": {"r2scan": 3.578, "hse06": 4.56, "dielectric_dependent_pbe0": 6.281, "dielectric_dependent_pbe0_with_vibrations": 6.13}, "cations": {"Al": {"anions_around": 4.167, "median_bond_angstrom": 1.78}, "Mg": {"anions_around": 4.562, "median_bond_angstrom": 2.02}}, "largest_force_left_ev_angstrom": 0.054, "structure_from_learned_potential": {"lattice_angstrom": [[11.303, 0.0, 0.0], [0.0, 11.303, 0.0], [0.0, 0.0, 11.303]], "sites_fractional": [["O", 0.8897, 0.76, 0.523], ["Mg", 0.695, 0.5414, 0.8471], ["O", 0.4696, 0.6946, 0.657], ["Mg", 0.1393, 0.5065, 0.0673], ["O", 0.1679, 0.9138, 0.9733], ["O", 0.3792, 0.175, 0.6335], ["O", 0.4328, 0.7908, 0.9244], ["O", 0.1659, 0.7362, 0.3192], ["Al", 0.9535, 0.9209, 0.7847], ["Mg", 0.905, 0.5136, 0.975], ["O", 0.704, 0.4654, 0.1818], ["O", 0.7747, 0.1703, 0.788], ["O", 0.7682, 0.4091, 0.9509], ["O", 0.3861, 0.0555, 0.9281], ["Mg", 0.5506, 0.1031, 0.977], ["O", 0.115, 0.4049, 0.4525], ["Mg", 0.6892, 0.6317, 0.1172], ["O", 0.0942, 0.2122, 0.2898], ["Al", 0.1683, 0.1181, 0.1918], ["Mg", 0.1239, 0.5657, 0.3695], ["Al", 0.9936, 0.4624, 0.7629], ["Mg", 0.9899, 0.2677, 0.1389], ["Mg", 0.2127, 0.2467, 0.6803], ["Mg", 0.0678, 0.2666, 0.8968], ["Mg", 0.6956, 0.9411, 0.764], ["Al", 0.4317, 0.0739, 0.7555], ["O", 0.0599, 0.0067, 0.1765], ["Mg", 0.2116, 0.3311, 0.3367], ["Mg", 0.8419, 0.8245, 0.0503], ["Mg", 0.6567, 0.1432, 0.6544], ["O", 0.899, 0.9486, 0.9326], ["O", 0.5485, 0.0544, 0.1495], ["O", 0.5228, 0.1996, 0.8183], ["O", 0.4563, 0.5622, 0.1792], ["Mg", 0.3347, 0.6734, 0.2509], ["O", 0.4284, 0.7219, 0.3935], ["O", 0.0149, 0.3101, 0.7224], ["O", 0.9816, 0.4453, 0.1238], ["O", 0.3118, 0.0745, 0.2036], ["Mg", 0.6603, 0.4492, 0.5804], ["Mg", 0.218, 0.0289, 0.8515], ["O", 0.4, 0.2998, 0.1111], ["O", 0.6926, 0.7698, 0.7738], ["O", 0.7858, 0.0053, 0.1973], ["Mg", 0.8145, 0.9271, 0.5157], ["Mg", 0.4486, 0.1864, 0.2324], ["Mg", 0.8629, 0.6851, 0.6887], ["Mg", 0.1925, 0.4767, 0.5836], ["O", 0.6089, 0.2815, 0.5717], ["Mg", 0.1193, 0.7011, 0.6545], ["O", 0.8306, 0.2744, 0.2057], ["O", 0.6346, 0.8194, 0.5202], ["O", 0.5545, 0.003, 0.6847], ["Mg", 0.8577, 0.44, 0.279], ["O", 0.6748, 0.9928, 0.926], ["Mg", 0.4684, 0.3273, 0.7054], ["O", 0.9533, 0.9743, 0.4001], ["O", 0.3533, 0.2412, 0.3899], ["Mg", 0.5545, 0.975, 0.5028], ["Mg", 0.4164, 0.5984, 0.5247], ["O", 0.9456, 0.8173, 0.201], ["Mg", 0.121, 0.7495, 0.9092], ["Mg", 0.0289, 0.133, 0.4336], ["Mg", 0.6696, 0.3007, 0.8517], ["O", 0.001, 0.7745, 0.7756], ["O", 0.602, 0.6185, 0.9663], ["Mg", 0.7415, 0.2355, 0.4485], ["O", 0.8466, 0.9676, 0.6838], ["Al", 0.7967, 0.1025, 0.9347], ["O", 0.8482, 0.654, 0.0493], ["O", 0.1069, 0.676, 0.0662], ["O", 0.7024, 0.0662, 0.4979], ["O", 0.236, 0.4733, 0.2288], ["O", 0.3115, 0.506, 0.9956], ["O", 0.7993, 0.4241, 0.4506], ["Mg", 0.3467, 0.9068, 0.017], ["O", 0.5166, 0.4769, 0.4586], ["O", 0.1404, 0.8368, 0.5482], ["O", 0.5986, 0.2436, 0.3145], ["Mg", 0.5038, 0.3078, 0.4416], ["Al", 0.3621, 0.4464, 0.1328], ["Mg", 0.8107, 0.6237, 0.4429], ["O", 0.934, 0.1763, 0.9807], ["Al", 0.7455, 0.3474, 0.0886], ["O", 0.2202, 0.2038, 0.8429], ["O", 0.0405, 0.5412, 0.6394], ["O", 0.3814, 0.9875, 0.4467], ["O", 0.6907, 0.2073, 0.0253], ["Mg", 0.0338, 0.0317, 0.0057], ["Mg", 0.3107, 0.2096, 0.9905], ["Al", 0.3239, 0.1251, 0.4925], ["O", 0.1726, 0.1265, 0.5373], ["Mg", 0.3671, 0.7839, 0.7641], ["Al", 0.5806, 0.7611, 0.3835], ["Al", 0.6202, 0.7213, 0.643], ["Mg", 0.9215, 0.1564, 0.6874], ["O", 0.229, 0.6762, 0.7914], ["O", 0.6748, 0.6563, 0.3234], ["O", 0.3139, 0.9572, 0.7271], ["Mg", 0.6986, 0.1571, 0.2044], ["Al", 0.9264, 0.9607, 0.2493], ["Mg", 0.9571, 0.3804, 0.5234], ["O", 0.2447, 0.6172, 0.5128], ["Mg", 0.4026, 0.9432, 0.2734], ["O", 0.9074, 0.2129, 0.5215], ["O", 0.5713, 0.8975, 0.3121], ["Mg", 0.022, 0.8039, 0.4205], ["Mg", 0.2732, 0.7846, 0.4563], ["O", 0.1462, 0.2012, 0.0605], ["Al", 0.6439, 0.9334, 0.1804], ["Mg", 0.9657, 0.6483, 0.1743], ["O", 0.0809, 0.4551, 0.8964], ["O", 0.6711, 0.8116, 0.0937], ["Mg", 0.439, 0.6332, 0.0023], ["Mg", 0.2515, 0.5077, 0.8331], ["O", 0.8695, 0.5461, 0.8014], ["O", 0.0613, 0.0321, 0.7594], ["Mg", 0.1444, 0.8232, 0.1599], ["Mg", 0.5841, 0.5075, 0.3002], ["Mg", 0.1689, 0.978, 0.6281], ["O", 0.719, 0.6088, 0.6021], ["O", 0.2985, 0.4057, 0.6964], ["O", 0.9512, 0.5838, 0.3343], ["Mg", 0.607, 0.7903, 0.9315], ["O", 0.3298, 0.8249, 0.1666], ["O", 0.6029, 0.4305, 0.7532]]}, "structure_after_r2scan": {"lattice_angstrom": [[11.181, 0.11, -0.095], [0.11, 11.416, -0.052], [-0.095, -0.052, 11.353]], "sites_fractional": [["O", 0.8925, 0.7558, 0.5293], ["Mg", 0.6901, 0.5415, 0.8478], ["O", 0.4636, 0.7019, 0.651], ["Mg", 0.1397, 0.5062, 0.066], ["O", 0.1684, 0.9174, 0.9718], ["O", 0.377, 0.1757, 0.6347], ["O", 0.4278, 0.795, 0.9274], ["O", 0.1652, 0.7367, 0.322], ["Al", 0.955, 0.9237, 0.7879], ["Mg", 0.9057, 0.515, 0.9718], ["O", 0.7072, 0.4691, 0.1808], ["O", 0.778, 0.1737, 0.786], ["O", 0.7682, 0.4127, 0.9502], ["O", 0.386, 0.0601, 0.9278], ["Mg", 0.5526, 0.1082, 0.9744], ["O", 0.1122, 0.4024, 0.4532], ["Mg", 0.6906, 0.6352, 0.1167], ["O", 0.0956, 0.2096, 0.2888], ["Al", 0.1725, 0.1133, 0.1946], ["Mg", 0.1255, 0.5618, 0.3662], ["Al", 0.9922, 0.4655, 0.7593], ["Mg", 0.9943, 0.2689, 0.1375], ["Mg", 0.2107, 0.249, 0.679], ["Mg", 0.0601, 0.2683, 0.8909], ["Mg", 0.6945, 0.9397, 0.7666], ["Al", 0.429, 0.0755, 0.7567], ["O", 0.0634, 0.0034, 0.182], ["Mg", 0.2099, 0.3296, 0.3362], ["Mg", 0.8426, 0.8266, 0.0449], ["Mg", 0.6509, 0.1433, 0.6587], ["O", 0.9033, 0.9538, 0.9345], ["O", 0.5553, 0.0603, 0.1428], ["O", 0.5235, 0.2012, 0.8159], ["O", 0.4537, 0.5611, 0.1809], ["Mg", 0.3322, 0.6721, 0.2536], ["O", 0.4311, 0.7268, 0.3919], ["O", 0.0083, 0.315, 0.7122], ["O", 0.984, 0.4451, 0.1212], ["O", 0.3169, 0.0647, 0.2067], ["Mg", 0.6635, 0.4481, 0.5793], ["Mg", 0.2154, 0.0319, 0.8512], ["O", 0.3981, 0.2969, 0.1139], ["O", 0.688, 0.7699, 0.7746], ["O", 0.7879, 0.0071, 0.2017], ["Mg", 0.8132, 0.9232, 0.5185], ["Mg", 0.4507, 0.1787, 0.2319], ["Mg", 0.8562, 0.689, 0.694], ["Mg", 0.1949, 0.4787, 0.5809], ["O", 0.6091, 0.2814, 0.5704], ["Mg", 0.1107, 0.7057, 0.6665], ["O", 0.8344, 0.2773, 0.203], ["O", 0.6354, 0.8209, 0.52], ["O", 0.5522, 0.0024, 0.688], ["Mg", 0.8614, 0.44, 0.2818], ["O", 0.6788, 0.9998, 0.9241], ["Mg", 0.4677, 0.3274, 0.703], ["O", 0.9557, 0.9667, 0.402], ["O", 0.3536, 0.239, 0.3908], ["Mg", 0.5516, 0.9745, 0.5094], ["Mg", 0.4244, 0.5975, 0.5191], ["O", 0.9469, 0.8175, 0.194], ["Mg", 0.125, 0.7528, 0.9146], ["Mg", 0.0285, 0.1276, 0.4283], ["Mg", 0.671, 0.3031, 0.8512], ["O", 0.9978, 0.7764, 0.7842], ["O", 0.5964, 0.6194, 0.9678], ["Mg", 0.7368, 0.223, 0.4495], ["O", 0.844, 0.9633, 0.6861], ["Al", 0.7986, 0.1066, 0.9317], ["O", 0.8473, 0.656, 0.0444], ["O", 0.1097, 0.6751, 0.0671], ["O", 0.6991, 0.0624, 0.5047], ["O", 0.2347, 0.4698, 0.2282], ["O", 0.3107, 0.5033, 0.9961], ["O", 0.8051, 0.4279, 0.4538], ["Mg", 0.3469, 0.9139, 0.0236], ["O", 0.5221, 0.476, 0.4524], ["O", 0.1447, 0.8297, 0.5564], ["O", 0.6028, 0.2382, 0.315], ["Mg", 0.5056, 0.3093, 0.4363], ["Al", 0.3625, 0.4442, 0.1336], ["Mg", 0.8138, 0.62, 0.4467], ["O", 0.9351, 0.1794, 0.9796], ["Al", 0.7493, 0.352, 0.0869], ["O", 0.2139, 0.206, 0.8408], ["O", 0.0496, 0.5462, 0.6465], ["O", 0.3801, 0.9881, 0.4511], ["O", 0.692, 0.2146, 0.0217], ["Mg", 0.0369, 0.0358, 0.0116], ["Mg", 0.3084, 0.2122, 0.9883], ["Al", 0.3235, 0.1265, 0.4932], ["O", 0.1708, 0.1253, 0.5352], ["Mg", 0.3642, 0.7875, 0.766], ["Al", 0.5838, 0.7658, 0.3812], ["Al", 0.616, 0.7247, 0.641], ["Mg", 0.9199, 0.1514, 0.6818], ["O", 0.2305, 0.6771, 0.7957], ["O", 0.6773, 0.6591, 0.3222], ["O", 0.3129, 0.9603, 0.7285], ["Mg", 0.7025, 0.1609, 0.197], ["Al", 0.929, 0.9566, 0.2506], ["Mg", 0.9582, 0.3679, 0.5269], ["O", 0.2536, 0.6041, 0.4962], ["Mg", 0.3957, 0.9306, 0.2836], ["O", 0.9057, 0.2049, 0.5162], ["O", 0.5711, 0.8991, 0.3082], ["Mg", 0.0231, 0.7986, 0.4268], ["Mg", 0.2735, 0.7733, 0.4628], ["O", 0.1486, 0.1903, 0.0617], ["Al", 0.6451, 0.9378, 0.1799], ["Mg", 0.965, 0.6487, 0.1724], ["O", 0.0781, 0.4528, 0.8944], ["O", 0.6713, 0.8165, 0.0914], ["Mg", 0.4317, 0.6379, 0.0071], ["Mg", 0.2489, 0.5077, 0.8328], ["O", 0.8658, 0.5473, 0.798], ["O", 0.0593, 0.0328, 0.7533], ["Mg", 0.1422, 0.8211, 0.1635], ["Mg", 0.5874, 0.5125, 0.298], ["Mg", 0.1706, 0.9779, 0.6246], ["O", 0.7134, 0.6102, 0.6008], ["O", 0.2969, 0.4046, 0.6976], ["O", 0.9516, 0.5866, 0.3317], ["Mg", 0.6023, 0.7876, 0.9321], ["O", 0.3281, 0.8195, 0.1658], ["O", 0.6024, 0.4307, 0.7506]]}, "notes_on_the_results": {"known_limit": "Against 12 measured cases on GaN and SiC, ten of this method's conduction edges were within about 0.8 eV, as often high as low. MgO's was about 3 eV too low, and that of an oxide of Al and Ti 1.5 eV too high. So a change in the barrier for electrons between insulators was no better than predicting none. "}, "run_times": ["r²SCAN and HSE06 on the channel's crystal in our DFT code (4 atoms): 11 s on 16 vCPUs (Intel Xeon).", "melt, quench and vibrations of the glass with PET-MAD, 6 runs (126 atoms): 2,616 to 4,400 s each on 4 vCPUs (AMD EPYC).", "r²SCAN relaxation of the glass in our DFT code, 6 runs (126 atoms): 61 to 354 s each on 16 vCPUs (AMD EPYC, Intel Xeon).", "levels of the glass in our DFT code, once with HSE06 and twice with dielectric-dependent PBE0, 6 runs (126 atoms): 252 to 393 s each on 16 vCPUs (AMD EPYC, Intel Xeon).", "melt and quench of the insulator on the channel with PET-MAD, 10 runs (303 atoms): 1,163 to 2,783 s each on 16 vCPUs (AMD EPYC).", "r²SCAN relaxation of the stack in our DFT code, 10 runs (393 atoms): 304 to 831 s each on 16 vCPUs (AMD EPYC, Intel Xeon)."]}